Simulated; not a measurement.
{"formula": "Sr2CuZrSe5", "space_group": "Cmc2_1", "property": "band gap", "method": {"name": "HSE06, without phonons or spin–orbit coupling", "program": "dft", "known_error": "In our tests HSE06 closed several narrow gaps, of up to 0.3 eV, and an optical one of 0.75 eV. A zero can also be false where the real crystal has a lower symmetry."}, "notes": ["The calculation keeps the crystal's symmetry, so it could miss a gap that needs orbitals or charges to order, or atoms to pair."], "values": {"band_gap_eV": 0.0}, "structure": {"cell": {"a": 3.986, "b": 17.898, "c": 12.468}, "sites": [["Sr", "4a", 0, 0.1199, 0], ["Sr", "4a", 0, 0.1187, 0.3595], ["Cu", "4a", 0, 0.4346, 0.1024], ["Zr", "4a", 0, 0.1949, 0.6884], ["Se", "4a", 0, 0.0429, 0.7016], ["Se", "4a", 0, 0.2983, 0.3354], ["Se", "4a", 0, 0.3038, 0.0377], ["Se", "4a", 0, 0.3445, 0.681], ["Se", "4a", 0, 0.4994, 0.937]], "relaxed_in": "r²SCAN+rVV10", "starting_structure": "a calculated one from the Alexandria database"}, "ground_state": {"method": "r²SCAN+rVV10", "program": "dft", "energy_above_hull_meV_per_atom": 34, "band_gap_eV": 0.0, "magnetic_order": "none"}, "run_times": {"this_property": ["HSE06 single point with band energies (18 atoms, 60 k-points, bands at 8 k-points): 76 s on 32 vCPUs (AMD EPYC).", "HSE06 single point (18 atoms, 60 k-points): 57 s on 32 vCPUs (AMD EPYC).", "Together these used 71 vCPU-minutes."]}}